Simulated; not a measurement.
{"formula": "Rb3TbY2S6", "space_group": "C2/m", "property": "electric field gradients and quadrupole couplings", "method": {"name": "r²SCAN+rVV10", "program": "our DFT code", "known_error": "In our tests on 74 crystals, 83 quadrupole couplings of various elements lay typically 10% from the measured ones, and within 25% four times in five, though small ones can be far off."}, "notes": ["The gradients are for atoms at rest. Vzz is the tensor's principal value of largest size. A coupling is the size of eQVzz/h, for the isotope's tabulated quadrupole moment Q (Stone, IAEA, INDC(NDS)-0833, 2021). A site's number counts its element's sites in the structure's order.", "Any hyperfine field from the 4f moments of Tb is left out.", "The remaining notes are on the crystal's structure and ground state.", "Tb is calculated as trivalent, with its 4f electrons held in the core, so their moment and levels are left out. Its PAW file is pslibrary's, regenerated with an added f projector that was set by agreement with VASP.", "The gap in r²SCAN+rVV10 is usually too narrow, but the 4f levels that are left out, above all Pr's and Tb's, can really lie inside a wide gap, and make the real one narrower still."], "structure": {"cell": {"a": 7.015, "b": 12.151, "c": 7.961, "beta": 107.09}, "sites": [["Rb", "2a", 0, 0, 0], ["Rb", "4g", 0, 0.3334, 0], ["Tb", "2d", 0, 0.5, 0.5], ["Y", "4h", 0, 0.1666, 0.5], ["S", "4i", 0.2307, 0, 0.6943], ["S", "8j", 0.2317, 0.333, 0.6942]], "relaxed_in": "r²SCAN+rVV10", "starting_structure": "a calculated one from the Alexandria database"}, "values": {"sites": {"Rb1": {"Vzz_1e21_V_per_m2": -6.84, "asymmetry": 0.0, "Vzz_axis": "at 44° to its shortest bond (to S)", "isotope": "87Rb", "quadrupole_coupling_size_MHz": 22.1, "highest_NQR_line_MHz": 11.0}, "Rb2": {"Vzz_1e21_V_per_m2": -6.84, "asymmetry": 0.0, "Vzz_axis": "at 45° to its shortest bond (to S)", "isotope": "87Rb", "quadrupole_coupling_size_MHz": 22.1, "highest_NQR_line_MHz": 11.0}, "Tb": {"Vzz_1e21_V_per_m2": null}, "Y": {"Vzz_1e21_V_per_m2": 2.13, "asymmetry": 0.0}, "S1": {"Vzz_1e21_V_per_m2": -0.22, "asymmetry": 0.51, "isotope": "33S", "quadrupole_coupling_size_MHz": 0.363, "highest_NQR_line_MHz": 0.189}, "S2": {"Vzz_1e21_V_per_m2": -0.22, "asymmetry": 0.51, "isotope": "33S", "quadrupole_coupling_size_MHz": 0.373, "highest_NQR_line_MHz": 0.194}}}, "ground_state": {"method": "r²SCAN+rVV10", "program": "our DFT code", "energy_above_hull_meV_per_atom": 0, "magnetic_order_without_4f_moments": "none"}, "notes_on_the_results": {"notes": ["In 10²¹ V/m², Vzz comes out as +4.59 (asymmetry 0.02) at Tb. That isn't given as a value, since the 4f electrons are frozen as a round shell, which leaves out their own gradient."]}, "run_times": {"this_property": ["Our DFT code, r²SCAN+rVV10 single point with electric field gradients (12 atoms, 120 k-points): 5 s on 16 vCPUs (AMD EPYC)."]}}